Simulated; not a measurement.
{"formula": "KScGeCl6", "space_group": "P-31c", "property": "band gap", "method": {"name": "HSE06, without phonons or spin–orbit coupling, but for the values that name the coupling", "program": "dft"}, "notes": ["HSE06's band edges were sought on its k-mesh, at points where the ground state's bands lie at or near their edges, and where its own levels pointed to a narrower gap. So a place that symmetry doesn't fix is usually taken from those bands, and is only rough.", "Coordinates of k are in the reciprocal axes of the conventional cell."], "values": {"band_gap_eV": 4.39, "gap_type": "direct", "valence_top_at": "near k = (0.24, 0.21, 0.04)", "conduction_bottom_at": "near k = (0.24, 0.21, 0.04)", "least_direct_gap_eV": 4.39, "band_gap_with_spin_orbit_eV": 4.39}, "structure": {"cell": {"a": 6.713, "c": 13.045}, "sites": [["K", "2b", 0, 0, 0], ["Sc", "2c", "1/3", "2/3", 0.25], ["Ge", "2d", "2/3", "1/3", 0.25], ["Cl", "12i", 0.0177, 0.3786, 0.1392]], "relaxed_in": "r²SCAN+rVV10", "starting_structure": "a calculated one from the Alexandria database"}, "ground_state": {"method": "r²SCAN+rVV10", "program": "dft", "energy_above_hull_meV_per_atom": 28, "band_gap_eV": 3.44, "magnetic_order": "none"}, "notes_on_the_results": {"notes": ["The conduction bands are as low at a point near k = (0.67, −0.33, 0.33), to within 0.01 eV.", "Spin–orbit coupling doesn't change the gap in r²SCAN on this structure, and so is taken not to change HSE06's."], "on_the_method": {"known_error": "In our tests on ten ionic halides to which it gave 4 to 6 eV, HSE06 was 1.1 to 2.6 eV narrower than the measured band gap."}}, "run_times": {"this_property": ["HSE06 single point with band energies (18 atoms, 12 k-points, bands at 5 k-points): 42 s on 16 vCPUs (Intel Xeon).", "r²SCAN single point, 2 runs (18 atoms): 18 s (32 k-points) and 21 s (75 k-points) on 4 vCPUs (Intel Xeon).", "r²SCAN single point with band energies, 3 runs (18 atoms, 32 k-points): from 7 s (bands at 25 k-points) to 18 s (bands at 43 k-points) on 16 vCPUs (Intel Xeon), summing to 33 s.", "r²SCAN+SOC single point with band energies (18 atoms, 32 k-points, with a search for the band edges over many further k-points): 27 s on 16 vCPUs (Intel Xeon).", "Together these used 30 vCPU-minutes.", "Of these, the runs added for a study of the band edges with spin–orbit coupling (methods run: r²SCAN, r²SCAN+SOC) used 19 vCPU-minutes.", "A calculation may also rest on runs that weren't added for it."]}}